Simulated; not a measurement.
{"formula": "CsNO3", "space_group": "P3_1", "property": "electric field gradients and quadrupole couplings", "method": {"name": "r²SCAN", "program": "dft", "known_error": "In our tests on 74 crystals, 83 quadrupole couplings of various elements lay typically 10% from the measured ones, and within 25% four times in five, though small ones can be far off."}, "notes": ["The gradients are for atoms at rest. Vzz is the tensor's principal value of largest size. A coupling is the size of eQVzz/h, for the isotope's tabulated quadrupole moment Q (Stone, IAEA, INDC(NDS)-0833, 2021). A site's number counts its element's sites in the structure's order.", "The remaining notes are on the crystal's structure and ground state.", "The gap in r²SCAN is typically 20 to 30% too narrow, by our tests."], "caution": "Some of these results are doubtful; see the notes after them.", "structure": {"cell": {"a": 10.881, "c": 7.709}, "sites": [["Cs", "3a", 0.0988, 0.2208, 0], ["Cs", "3a", 0.1099, 0.5548, 0.3496], ["Cs", "3a", 0.4455, 0.2296, 0.3709], ["N", "3a", 0.0963, 0.8981, 0.1346], ["N", "3a", 0.1358, 0.5978, 0.8249], ["N", "3a", 0.4673, 0.2269, 0.9029], ["O", "3a", 0.0132, 0.2347, 0.4285], ["O", "3a", 0.0687, 0.8173, 0.2617], ["O", "3a", 0.0761, 0.4678, 0.7979], ["O", "3a", 0.1018, 0.6475, 0.9511], ["O", "3a", 0.1099, 0.1059, 0.3773], ["O", "3a", 0.2326, 0.6825, 0.7237], ["O", "3a", 0.4221, 0.3088, 0.9417], ["O", "3a", 0.4228, 0.1488, 0.7724], ["O", "3a", 0.5601, 0.2232, -0.0025]], "relaxed_in": "r²SCAN", "starting_structure": "a calculated one from the Materials Project"}, "values": {"sites": {"Cs1": {"Vzz_1e21_V_per_m2": -1.48, "asymmetry": 0.54, "isotope": "133Cs", "quadrupole_coupling_size_MHz": 0.123, "highest_NQR_line_MHz": 0.025}, "Cs2": {"Vzz_1e21_V_per_m2": -1.47, "asymmetry": 0.31, "isotope": "133Cs", "quadrupole_coupling_size_MHz": 0.122, "highest_NQR_line_MHz": 0.026}, "Cs3": {"Vzz_1e21_V_per_m2": 1.53, "asymmetry": 0.82, "isotope": "133Cs", "quadrupole_coupling_size_MHz": 0.127, "highest_NQR_line_MHz": 0.025}, "N1": {"Vzz_1e21_V_per_m2": -0.146, "asymmetry": 0.67, "Vzz_axis": "at 87° to its shortest bond (to O)", "isotope": "14N", "quadrupole_coupling_size_MHz": 0.072, "highest_NQR_line_MHz": 0.066}, "N2": {"Vzz_1e21_V_per_m2": -0.159, "asymmetry": 0.93, "Vzz_axis": "at 89° to its shortest bond (to O)", "isotope": "14N", "quadrupole_coupling_size_MHz": 0.079, "highest_NQR_line_MHz": 0.077}, "N3": {"Vzz_1e21_V_per_m2": -0.162, "asymmetry": 0.72, "Vzz_axis": "at 89° to its shortest bond (to O)", "isotope": "14N", "quadrupole_coupling_size_MHz": 0.08, "highest_NQR_line_MHz": 0.074}, "O1": {"Vzz_1e21_V_per_m2": 21.5, "asymmetry": 0.89, "isotope": "17O", "quadrupole_coupling_size_MHz": 13.3, "highest_NQR_line_MHz": 3.58}, "O2": {"Vzz_1e21_V_per_m2": 21.4, "asymmetry": 0.91, "isotope": "17O", "quadrupole_coupling_size_MHz": 13.3, "highest_NQR_line_MHz": 3.56}, "O3": {"Vzz_1e21_V_per_m2": 21.2, "asymmetry": 0.94, "isotope": "17O", "quadrupole_coupling_size_MHz": 13.1, "highest_NQR_line_MHz": 3.51}, "O4": {"Vzz_1e21_V_per_m2": 21.7, "asymmetry": 0.87, "isotope": "17O", "quadrupole_coupling_size_MHz": 13.4, "highest_NQR_line_MHz": 3.62}, "O5": {"Vzz_1e21_V_per_m2": 21.8, "asymmetry": 0.83, "isotope": "17O", "quadrupole_coupling_size_MHz": 13.5, "highest_NQR_line_MHz": 3.67}, "O6": {"Vzz_1e21_V_per_m2": 21.9, "asymmetry": 0.83, "isotope": "17O", "quadrupole_coupling_size_MHz": 13.5, "highest_NQR_line_MHz": 3.68}, "O7": {"Vzz_1e21_V_per_m2": 21.5, "asymmetry": 0.89, "isotope": "17O", "quadrupole_coupling_size_MHz": 13.3, "highest_NQR_line_MHz": 3.58}, "O8": {"Vzz_1e21_V_per_m2": 21.4, "asymmetry": 0.9, "isotope": "17O", "quadrupole_coupling_size_MHz": 13.2, "highest_NQR_line_MHz": 3.56}, "O9": {"Vzz_1e21_V_per_m2": 21.8, "asymmetry": 0.82, "isotope": "17O", "quadrupole_coupling_size_MHz": 13.5, "highest_NQR_line_MHz": 3.68}}}, "ground_state": {"method": "r²SCAN", "program": "dft", "energy_above_hull_meV_per_atom": 0, "magnetic_order": "none"}, "notes_on_the_results": {"notes": ["By Löwdin's projections, N1's p orbital along the axis of Vzz holds 1.15 electrons, and the two across it 0.99 each on average; N2's p orbital along the axis of Vzz holds 1.15 electrons, and the two across it 0.99 each on average; N3's p orbital along the axis of Vzz holds 1.15 electrons, and the two across it 0.99 each on average. These counts move charge from anions to cations, so they compare only between sites with like neighbours, and to about 0.03 electron. In our tests an imbalance of under 0.2 electron followed the gradient poorly.", "Where the asymmetry is near 1, Vzz's sign and axis say little."]}, "run_times": {"this_property": ["r²SCAN single point with electric field gradients (45 atoms, 48 k-points): 22 s on 16 vCPUs (AMD EPYC).", "r²SCAN single point (45 atoms, 48 k-points): 44 s on 16 vCPUs (AMD EPYC).", "Together these used 18 vCPU-minutes."]}}